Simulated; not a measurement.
{"formula": "As2Te2S", "space_group": "P-1", "property": "lattice thermal conductivity", "of": {"temperature_K": 600}, "method": {"name": "the phonons' Boltzmann equation with three-phonon, four-phonon and isotope scattering, and wave-like tunnelling between branches, on forces from r²SCAN+rVV10", "program": "The DFT code, phono3py 4.13 and FourPhonon 1.3, with our own scripts for the force constants", "known_error": "In our test of r²SCAN+rVV10 near 300 K on 14 crystals of layers or chains, and none of molecules, it was typically a factor of 1.4 from the measured value, and mostly too high."}, "notes": ["Te and S are ordered here on sites with like surroundings, over which a real sample may mix them at random. The conductivity is the ordered model's. Scattering by disorder is left out, so the disordered alloy's may be several times lower, above all where it mixes unlike masses.", "The conductivity is a mean over directions, for the perfect lattice as it is at 0 K, whether or not that survives to this temperature.", "The force constants were fitted to the forces in 142 randomly displaced supercells, with Born charges found by perturbation theory with r²SCAN.", "Across weak bonds the value is the least sure: in three layered crystals, other random supercells moved it by 11 to 24%, and the ratio of the best direction to the worst by up to 37%.", "The strongest bonds set the cubic forces' share, which says little of a loosely held atom.", "The carriers' medians are weighted by the heat that each mode carries, and that of the free path needn't be the product of the other two. These medians follow whichever modes still carry the heat, so more scattering can raise them.", "Branches are counted from the lowest at each wavevector.", "The phonons' mesh has 891 wavevectors, and a listed mode's share of the heat is that of all its equivalent wavevectors together. The modes nearest Γ also stand for the longer waves that the mesh misses, so their shares, and those of the lowest frequencies, depend on the mesh. The four-phonon rates are sampled at random, so the lifetime and share of a mode that is scattered mostly that way can be far off.", "Tunnelling between branches is in the conductivity, and is left out of the shares of the heat and of the medians.", "An element's sites are numbered in the order in which the structure lists them.", "Wavevectors q are in the reciprocal axes of the conventional cell.", "The values leave out spin–orbit coupling."], "caution": "Some of these results are doubtful; see the notes after them.", "values": {"conductivity_W_per_m_K": 0.5, "conductivity_by_axis_W_per_m_K": {"a": 0.49, "b": 0.6, "c": 0.41}, "principal_conductivities_W_per_m_K": [0.37, 0.51, 0.63], "isotopically_pure_conductivity_W_per_m_K": 0.5, "conductivity_in_100_nm_grains_W_per_m_K": 0.44, "conductivity_by_axis_within_one_100_nm_grain_W_per_m_K": {"a": 0.44, "b": 0.54, "c": 0.34}, "frequency_below_which_heat_is_carried_in_100_nm_grains_cm-1": {"50%": 25, "90%": 76}, "percent_of_heat_by_the_lowest_three_branches_in_100_nm_grains": 71, "lattice_thermal_diffusivity_mm2_per_s": 0.36, "isochoric_heat_capacity_MJ_per_m3_K": 1.38, "heat_carriers": {"median_free_path_nm": 8.3, "median_speed_km_per_s": 1.4, "median_lifetime_ps": 5.7, "percent_of_heat_capacity_that_carries_half_the_heat": 0.99}, "frequency_below_which_heat_is_carried_cm-1": {"50%": 23, "90%": 68}, "percent_of_heat_by_frequency_cm-1": {"0 to 20": 41, "20 to 40": 35, "40 to 60": 11, "60 to 80": 5, "80 to 100": 1, "100 to 120": 1, "120 to 140": 2, "over 140": 4}, "percent_of_heat_by_branch": {"1": 23, "2": 29, "3": 23, "4": 3, "5": 3, "6": 4, "7 to 30": 15}, "modes_that_carry_the_most_heat": [{"branch": 3, "at": "q = (0, 0, 1/9)", "equivalent_wavevectors": 2, "frequency_cm-1": 13, "speed_km_per_s": 2.8, "lifetime_ps": 32, "percent_of_heat": 3.2}, {"branch": 2, "at": "q = (0, 0, 1/9)", "equivalent_wavevectors": 2, "frequency_cm-1": 8, "speed_km_per_s": 1.9, "lifetime_ps": 42, "percent_of_heat": 2.0}, {"branch": 3, "at": "q = (0, 1/9, 0)", "equivalent_wavevectors": 2, "frequency_cm-1": 17, "speed_km_per_s": 2.8, "lifetime_ps": 15, "percent_of_heat": 1.8}, {"branch": 2, "at": "q = (0, 1/9, 0)", "equivalent_wavevectors": 2, "frequency_cm-1": 8, "speed_km_per_s": 1.5, "lifetime_ps": 38, "percent_of_heat": 1.4}, {"branch": 2, "at": "q = (0, 1/9, −1/9)", "equivalent_wavevectors": 2, "frequency_cm-1": 13, "speed_km_per_s": 2.1, "lifetime_ps": 25, "percent_of_heat": 1.3}, {"branch": 3, "at": "q = (1/11, 0, 0)", "equivalent_wavevectors": 2, "frequency_cm-1": 13, "speed_km_per_s": 2.6, "lifetime_ps": 14, "percent_of_heat": 1.2}, {"branch": 2, "at": "q = (0, 1/9, 1/9)", "equivalent_wavevectors": 2, "frequency_cm-1": 14, "speed_km_per_s": 1.9, "lifetime_ps": 25, "percent_of_heat": 1.2}, {"branch": 3, "at": "q = (1/11, 1/9, 0)", "equivalent_wavevectors": 2, "frequency_cm-1": 20, "speed_km_per_s": 2.5, "lifetime_ps": 14, "percent_of_heat": 1.1}], "heat_capacity_weighted_anharmonic_linewidth_percent_of_frequency": 5.3, "that_linewidth_without_four_phonon_scattering_percent": 2.9, "cubic_forces_at_classical_thermal_displacements_percent_of_harmonic": 27, "four_phonon_percent_of_heat_carrying_phonons_scattering": 19, "tunnelling_percent_of_conductivity": 18}, "structure": {"cell": {"a": 6.094, "b": 6.685, "c": 7.64, "alpha": 80.08, "beta": 79.14, "gamma": 77.26}, "sites": [["As", "2i", 0.0673, 0.2429, 0.2349], ["As", "2i", 0.3547, 0.7342, 0.1245], ["Te", "2i", 0.2194, 0.2193, 0.8892], ["Te", "2i", 0.399, 0.3708, 0.3314], ["S", "2i", 0.2, 0.9068, 0.361]], "relaxed_in": "r²SCAN+rVV10", "starting_structure": "a calculated one from the Alexandria database"}, "ground_state": {"method": "r²SCAN+rVV10", "program": "dft", "energy_above_hull_meV_per_atom": 59, "magnetic_order": "none"}, "notes_on_the_results": {"notes": ["The direction of the lowest principal value lies 33° from c.", "The conductivity would be 22% higher without four-phonon scattering, and unchanged in the relaxation-time approximation.", "Our own correction for the longest sound waves, which phono3py's mesh samples poorly, gives 10% of the conductivity.", "The grains' walls are taken to scatter every phonon. The conductivity in grains includes 0.09 W/(m K) of tunnelling, which was calculated again with the walls' scattering added to the modes' widths. The values by axis within one grain include tunnelling.", "Tunnelling isn't calculated again for the mean values without four-phonon scattering and with one isotope of each element, but is held at 0.09 W/(m K).", "By the fitted force constants, the lowest optical mode at Γ is 37 cm⁻¹, with 70% of its kinetic energy on Te (47% on Te2 and 23% on Te1) and 25% on As (16% on As2); and the lowest mode of the waves that double the cell, at q = (0, 0, 1/2), is 18 cm⁻¹, moving the atoms mostly along b, with 59% of its kinetic energy on Te (32% on Te1 and 27% on Te2) and 35% on As (19% on As2 and 15% on As1). Under 40 cm⁻¹ the fit can be off by tens of cm⁻¹, and can hide a weak instability. A mode can be low because its atoms are heavy, so these shares needn't show which atom is held most loosely.", "At 600 K its phonons are strongly damped. Heat then also shifts their frequencies, which is left out, and can change the value by a third or more.", "A separate calculation of its harmonic spectrum, by frozen waves, found no imaginary mode at its own wavevectors.", "The remaining notes are on the crystal's structure and ground state.", "The crystal's relaxation moved far from the starting structure.", "Another structure of this formula, one built by analogy with a form of Bi₂Te₂S, in space group R-3m, whose strongest bonds, judged by their lengths, form layers, lies 28 meV per atom below the crystal.", "In r²SCAN+rVV10, a gap as narrow as this crystal's is often half the real one, or less."]}, "run_times": {"this_property": ["Drawing of randomly displaced supercells: 2 s on 4 vCPUs (AMD EPYC).", "r²SCAN+rVV10 single point, 142 runs: from 7 s (30 atoms, 2×2×2 k-mesh) to 27 s (50 atoms, 12 k-points) on 16 vCPUs (AMD EPYC), summing to 34 min.", "r²SCAN+rVV10 single point, 4 runs (30 atoms, 6 k-points): 21 to 23 s each on 4 vCPUs (AMD EPYC), summing to 88 s.", "r²SCAN DFPT permittivity and Born charges with their ground state (10 atoms, 144 k-points, 360-point k-mesh for the density and further k-points of its own for the field's response): 3.8 min on 16 vCPUs (AMD EPYC).", "phono3py and FourPhonon, phonon Boltzmann transport with three-phonon scattering and randomly sampled four-phonon processes, after a fit of force constants to given forces (10 atoms, 891 three-phonon q-points): 9.3 min on 16 vCPUs (AMD EPYC).", "Together these used 13 vCPU-hours."]}}